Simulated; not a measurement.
{"formula": "CsAu", "space_group": "Pm-3m", "property": "Seebeck coefficient against doping and temperature", "of": {"carriers": "holes"}, "method": {"name": "Boltzmann equation at a constant relaxation time, on HSE06's bands with spin–orbit coupling, as our own script fitted them to its levels and r²SCAN's", "program": "The DFT code and BoltzTraP2 26.3.1", "known_error": "In our only tests with gaps over 1 eV in r²SCAN, on three oxides and TiCoSb, whose gaps reach 2.2 eV, it fell short of all 14 measured coefficients, typically by a third."}, "notes": ["Each mass is that of one parabolic band with as many holes and the same conductivity or Seebeck coefficient.", "While one sign of carrier conducts, the coefficient depends on how the relaxation time changes with energy, and not on its length. The second set of values has scattering in proportion to the density of states, which in doped crystals missed measurements by more, nearly always falling short, and sometimes had the wrong sign.", "The highest power factor is sought among the dopings of 10¹⁷ to 10²¹ per cm³ that give the coefficient the carriers' own sign, and leave the Fermi level within 0.5 eV of the gap.", "Doping only moves the Fermi level in the static crystal's bands, which is crude at 10²¹ per cm³. Phonon drag and polarons are left out, and whether the crystal can be so doped or so heated isn't calculated.", "The remaining notes are on the crystal's structure and ground state.", "A real form can lie above another if it is made at high pressure or temperature. DFT can also misrank two forms, as r²SCAN puts rutile above anatase, and hcp Co above bcc.", "In an intermetallic compound, boride, carbide or silicide of a transition metal, the gap in r²SCAN can be too wide as well as too narrow."], "caution": "Some of these results are doubtful; see the notes after them.", "structure": {"cell": {"a": 4.274}, "sites": [["Cs", "1a", 0, 0, 0], ["Au", "1b", 0.5, 0.5, 0.5]], "relaxed_in": "r²SCAN", "starting_structure": "a measured one from the Crystallography Open Database"}, "values": {"net_doping_per_cm3": [1e+18, 1e+19, 1e+20, 1e+21], "seebeck_coefficient_microvolt_per_K": {"300 K": [270, 106, 30, null], "600 K": [364, 180, 60, null], "900 K": [422, 233, 89, null]}, "seebeck_coefficient_with_scattering_by_density_of_states_microvolt_per_K": {"300 K": [218, 65, 4, null], "600 K": [304, 124, 12, null], "900 K": [356, 167, 26, null]}, "conductivity_over_relaxation_time_1e18_per_ohm_m_s": {"300 K": [0.15, 1.4, 9.3, null], "600 K": [0.13, 1.3, 8.9, null], "900 K": [0.12, 1.1, 8.5, null]}, "undoped_seebeck_coefficient_microvolt_per_K": {"600 K": 55, "900 K": -12}, "undoped_seebeck_coefficient_with_scattering_by_density_of_states_microvolt_per_K": {"600 K": 757, "900 K": 491}, "undoped_conductivity_over_relaxation_time_1e18_per_ohm_m_s": {"600 K": 5.5e-05, "900 K": 0.0039}, "undoped_carriers_of_each_sign_per_cm3": {"600 K": 230000000000000.0, "900 K": 1.8e+16}, "fermi_level_below_the_valence_band_top_eV": {"300 K": [-0.01, 0.09, 0.34, null], "600 K": [-0.09, 0.06, 0.33, null], "900 K": [-0.19, 0.01, 0.31, null]}, "conductivity_mass_in_electron_masses": {"300 K": [0.19, 0.2, 0.3, null], "600 K": [0.21, 0.22, 0.32, null], "900 K": [0.24, 0.25, 0.33, null]}, "seebeck_mass_in_electron_masses": {"300 K": [0.17, 0.18, 0.21, null], "600 K": [0.18, 0.19, 0.22, null], "900 K": [0.19, 0.2, 0.22, null]}, "highest_power_factor_over_relaxation_time_1e10_W_per_m_K2_s": {"300 K": 1.6, "600 K": 4.3, "900 K": 7.5}, "doping_at_that_power_factor_per_cm3": {"300 K": 7e+18, "600 K": 2e+19, "900 K": 4e+19}, "seebeck_coefficient_at_that_power_factor_microvolt_per_K": {"300 K": 129, "600 K": 139, "900 K": 141}, "gap_of_these_bands_eV": 1.14}, "ground_state": {"method": "r²SCAN", "program": "dft", "energy_above_hull_meV_per_atom": 6, "magnetic_order": "none"}, "notes_on_the_results": {"notes": ["The bands are r²SCAN's, corrected by a fit to HSE06's own levels at 58 k-points. Near the edges the fit misses a point that is left out of it by about 6 meV, on average.", "The bands have a gap of 1.14 eV, against a gap of 1.28 eV in r²SCAN with spin–orbit coupling.", "Within 0.3 eV of their top, the valence bands have maxima at R (one valley). Valleys with a barrier of under 15 meV between them count as one. Where two bands cross, the interpolation can make the crossing look like a valley.", "The sums count the calculated bands' states within 1.2 eV of the band edges, with BoltzTraP2's limit on the Fermi function's argument (fd._FD_XMAX) set to 60. For the second set, our script finds the mean squared velocity at each energy in bins of 0.005 meV, on up to eight randomly shifted k-meshes.", "BoltzTraP2 interpolated the bands from 124 k-points that symmetry leaves distinct, and misses further points near the edges by about 1 meV. As a check, the sums were repeated with those further points in the interpolation, with other random shifts. That changes the given tables of Seebeck coefficients and conductivities by 1% or less, with a coefficient's size taken as at least 86 μV/K and at most 500.", "The undoped values hang on the gap, and the coefficient above all on the assumption that electrons and holes have the same relaxation time. At 900 K the two sets disagree even in its sign, so the bands alone don't settle it. At 600 and 900 K they hold only for a perfect crystal, since a real one's defects can outnumber so few carriers. At 300 K so few carriers cross the gap that they aren't given.", "A null Seebeck coefficient at one doping is where the Fermi level would lie over 0.5 eV beyond the gap, which wasn't calculated.", "The remaining notes are on the crystal's structure and ground state.", "The crystal lies 6 meV per atom above another structure of this formula, one from Alexandria in space group Cmcm."]}, "run_times": {"this_property": ["r²SCAN+SOC single point with band energies, 7 runs (2 atoms, 108 k-points): from 4 s (bands at 22 k-points) to 19 s (bands at 61 k-points) on 4 vCPUs, summing to 51 s.", "Gaussian-process model of a hybrid's correction to the bands, 3 runs: 1 to 2 s each on 4 vCPUs (AMD EPYC), summing to 4 s.", "HSE06+SOC single point with band energies, 2 runs (2 atoms, 5×5×5 k-mesh, light settings): 17 s (bands at 20 k-points) and 20 s (bands at 28 k-points) on 16 vCPUs (AMD EPYC).", "BoltzTraP2, band interpolation and Boltzmann transport, 2 runs (2 atoms, 4 bands): 16 s (124 irreducible k-points) and 16 s (152 irreducible k-points) on 4 vCPUs (AMD EPYC).", "BoltzTraP2, band interpolation and search for valleys (2 atoms, 4 bands, 124 irreducible k-points): 6 s on 4 vCPUs (AMD EPYC).", "Together these used 16 vCPU-minutes."]}}